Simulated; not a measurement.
{"formula": "KScO2", "space_group": "R-3m", "property": "point defect", "of": {"defect": "Mg on Sc's site"}, "method": {"name": "HSE06 supercell at one k-point, with the atoms held where r²SCAN left them after a search in PBEsol, and corrected for its size", "program": "VASP 6.6.1, with our DFT code for the band gap and the permittivities, and pydefect 0.10.1 for the correction", "known_error": "Only two deep acceptors' levels were checked, which were 0.06 and 0.13 eV deeper than measured; it binds localised holes less deeply than our study in r²SCAN, by up to 2 eV in the widest gaps."}, "notes": ["Charges from +3 to −1 were calculated, in a supercell of 64 atoms whose images lie 9.6 Å apart. There, at one mean-value k-point, away from Γ, VASP relaxed 14 defect structures with PBEsol, and then, with r²SCAN, the best at each charge that the defect held. A relaxation stops, often at its first step in the second functional, once it is predicted to gain under 4 meV more in the first or 8 meV in the second, and that gain is counted. One that runs out of steps may have up to 50 meV left. The size correction (after Kumagai and Oba) uses a static permittivity of 8.4 to 19.0 by axis.", "This Mg has no valence electron left to give once the defect's charge is −1, so at +1 the further holes are on the host's atoms. Only the nearest neighbours are listed, so longer bonds may be left out.", "The remaining notes are on the crystal's structure and ground state.", "The gap in r²SCAN is typically 20 to 30% too narrow, by our tests."], "caution": "Some of these results are doubtful; see the notes after them.", "values": {"host_band_gap_eV": 5.36, "stable_charges": [1, 0, -1], "further_charges_may_be_stable": true, "transition_levels": [{"charges": "+1/0", "above_valence_band_eV": 0.6, "below_conduction_band_eV": 4.77}, {"charges": "0/-1", "above_valence_band_eV": 0.66, "below_conduction_band_eV": 4.7}]}, "structure": {"cell": {"a": 3.213, "c": 18.314}, "sites": [["K", "3a", 0, 0, 0], ["Sc", "3b", 0, 0, 0.5], ["O", "6c", 0, 0, 0.226]], "relaxed_in": "r²SCAN", "starting_structure": "a calculated one from the Materials Project"}, "ground_state": {"method": "r²SCAN", "program": "our DFT code", "energy_above_hull_meV_per_atom": 0, "magnetic_order": "none"}, "notes_on_the_results": {"notes": ["VASP then ran HSE06 on four of the defect's structures and on the perfect cell, with the atoms held. Those are the states that were stable in r²SCAN or might become so, and the hybrid hasn't tested any other charge. The valence-band top is the perfect cell's highest level, moved by r²SCAN's step from its k-point to the true top, and the gap of 5.4 eV is HSE06's by our DFT code.", "As the Fermi level rises through the gap, the defect's charge goes from +1 to 0, then −1. (+1/0) lies 0.60 eV above the valence-band top and 4.77 eV below the conduction-band bottom. (0/−1) lies 0.66 eV above the valence-band top and 4.70 eV below the conduction-band bottom.", "Counting from the valence-band top, the study from r²SCAN's energies, in the same gap, has (0/−1) at 1.05 eV. That study's energy at a charge of 0 isn't plain r²SCAN's, whose self-interaction tends to spread a carrier. The trapped hole's energy is taken from its orbital, as calculated in the same structure without that carrier.", "At a charge of −1, it has 6 O at 2.18 Å, where Sc had 6 O at 2.15 Å. At a charge of 0, with one unpaired electron and 86% of the atoms' spin on two O, it has 6 O at 2.11 to 2.19 Å, where Sc had 6 O at 2.15 Å. At a charge of +1, it has 6 O at 2.00 to 2.21 Å, where Sc had 6 O at 2.15 Å, and lies 0.3 Å off the site, and two O have formed a bond of 1.55 Å.", "With self-interaction taken out, the study in r²SCAN traps a hole 1.05 eV from the valence-band top, at a charge of 0. Methods can differ by half an eV or more on such a carrier, even on one structure.", "No starting structure put a second hole into the first one's distortion, so a state with two may lie lower than any here, which would deepen its level or add one.", "The charge 0 is stable by only 0.03 eV, which is within this method's error, so it may not be stable at all. In the study in r²SCAN, the last hole at a charge of +1 is bound hardly more deeply, if at all, than one that traps itself in the perfect crystal, which gains 0.43 eV with its self-interaction avoided. So it may belong or pass to the host, and that charge may not be stable. HSE06 often makes so wide a gap too narrow, by a few tenths of an eV or, in the widest, by over 2 eV, so levels may lie further from one edge or both than is given, and one just inside the true gap may be missed."]}, "run_times": {"this_property": ["Our DFT code, r²SCAN single point (4 atoms, 196 k-points): 2 s on 4 vCPUs (AMD EPYC).", "Our DFT code, HSE06 single point with band energies (4 atoms, 100 k-points, bands at 4 k-points): 77 s on 16 vCPUs (Intel Xeon).", "Our DFT code, r²SCAN single point with band energies (4 atoms, 432 k-points, bands at 4 k-points): 4 s on 4 vCPUs (AMD EPYC).", "Our DFT code, r²SCAN DFPT Γ-point phonons, permittivity and Born charges with their ground state (4 atoms, 196 k-points, further k-points of its own for the field's response): 13 s on 4 vCPUs (AMD EPYC).", "pydefect, finite-size charge corrections, 21 runs: 2 to 3 s each on 4 vCPUs (AMD EPYC), summing to 46 s.", "Its runs, timed or not, include those on the perfect crystal, and the semilocal search for the defect's structures."]}}